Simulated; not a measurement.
{"formula": "La2Rh2Au3", "space_group": "C2/m", "property": "optical response and colour of a metal", "method": {"name": "r²SCAN", "program": "dft", "known_error": "In our tests on 21 metals, its reflectance near 633 nm missed the measured one by 4 percentage points in the median, but by 19 to 28 in copper, TiN and AuAl₂, and in an earlier test by 38 in VN."}, "notes": ["The spectrum is that of independent particles, without local fields or spin–orbit coupling. The free electrons' damping isn't calculated, but taken as 0.1 eV. The transitions between bands are smeared by 0.1 eV, and their lifetimes, which would smooth peaks and dips, are left out.", "A reflectance is a flat surface's at normal incidence, and the colour is that of its mirror reflection in daylight. They and ε are means over polarisations. The film is free-standing and has that mean ε, and the sunlight is AM1.5G. The sphere is far smaller than the wavelength, and a value for a range is a mean over photon energy.", "r²SCAN puts the filled d bands of Au too high, so any transitions from them begin too low, in a true metal by some tenths of an eV. r²SCAN misplaces the f levels of La, so the transitions from or to them are unreliable.", "The lowest plasmon is taken as the first energy at which ε₁ rises through zero with an ε₂ under 2, or under 5 if that zero is sharp. The strongest peak of energy loss can lie far higher. Over 8 eV ε₁ often grazes zero, so the plasmon can be many eV wide, and another zero could have counted. Its energy hasn't been tested against measurement."], "structure": {"cell": {"a": 9.619, "b": 4.275, "c": 7.275, "beta": 97.34}, "sites": [["La", "4i", 0.3698, 0, 0.6756], ["Rh", "4i", 0.0894, 0, 0.6516], ["Au", "2a", 0, 0, 0], ["Au", "4i", 0.3133, 0, 0.1136]], "relaxed_in": "r²SCAN", "starting_structure": "a calculated one from the Alexandria database"}, "values": {"unscreened_plasma_energy_of_free_electrons_eV": 3.12, "least_unscreened_plasma_energy_over_polarisations_eV": 2.66, "polarisation_of_plasmon_and_onset": "in the direction in which the crystal conducts best", "lowest_plasmon_eV": 11.05, "interband_onset_eV": null, "reflectance_percent": {"450 nm": 52, "550 nm": 51, "633 nm": 50, "650 nm": 51}, "permittivity_at_633_nm": {"ε1": 5.2, "ε2": 19}, "interband_ε2": {"0.5 eV": 40, "0.75 eV": 30, "1 eV": 26, "1.25 eV": 25, "1.5 eV": 24, "2 eV": 19, "3 eV": 16, "5 eV": 8.2}, "colour_CIELAB": {"L*": 76, "a*": -1, "b*": -1, "C*": 1}, "sunlight_absorbed_by_an_opaque_piece_percent": 46, "daylight_through_a_10_nm_film_percent": 22, "width_of_hyperbolic_range_eV": 0.0, "absorption_of_a_small_sphere_in_water_um2_per_um3": {"400 to 700 nm": 13, "700 to 1350 nm": 5.0}, "mean_interband_ε2_from_800_to_2500_nm": 28}, "ground_state": {"method": "r²SCAN", "program": "dft", "energy_above_hull_meV_per_atom": 77, "magnetic_order": "none"}, "notes_on_the_results": {"notes": ["The free electrons' plasma energy is 3.12 eV (3.6 along b, 3.0 nearly perpendicular to the ab plane and 2.7 at 8° from a). The plasmon is given for light polarised in the direction in which the crystal conducts best. That polarisation's ε₁ first rises through zero at 0.99 eV, but with an ε₂ of 30 that is too damped to count as a plasmon. The lowest zero that is sharp, or has little loss, is the plasmon at 11.05 eV.", "For light polarised in the direction in which the crystal conducts best, the ε₂ of the transitions between bands is already over 1 at 0.3 eV, the lowest energy that is looked at, so no onset is given. A clear window, in which it stays under 1 just above the plasmon, is looked for only where the plasmon lies under 5 eV.", "At 633 nm, depending on the polarisation, the reflectance runs from 48 to 53%, a contrast of 5 points.", "The absorption of a small sphere of it in water has no strong, clear peak between 0.5 and 5 eV, but rises to 61 μm² per μm³ by 5 eV. The sphere's plasmon needs ε₁ near −3.5 and a small ε₂.", "From 2.60 eV to 3.45 eV, ε₁ is negative for one polarisation and positive for another, and that is the widest of several such stretches. But to count as hyperbolic it has to be larger in size than ε₂ in both, and no such range is 0.05 eV wide. Within that stretch it comes nearest at 2.80 eV, where ε is −2.0 + 14i at 3° from c and 3.4 + 22i nearly perpendicular to the bc plane."]}, "run_times": {"this_property": ["r²SCAN single point with independent-particle optics (7 atoms, 400 k-points, 200-point k-mesh for the optics, 134 bands, k·p interpolation between the k-points): 4.5 min on 4 vCPUs (AMD EPYC)."]}}